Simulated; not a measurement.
{"formula": "Cu4Au3Al", "space_group": "Immm", "property": "plasma frequency and Fermi velocity", "method": {"name": "r²SCAN", "program": "The DFT code and BoltzTraP2 26.3.1", "known_error": "In our tests on 28 metals, its plasma frequencies missed the measured ones by 13% in the median and were mostly too high, most of all in the magnets Fe and FeSn, at 1.7 and 2.6 times the measured."}, "notes": ["BoltzTraP2 interpolated the bands from 1972 irreducible k-points. The sums over the Fermi surface are at 300 K, without spin–orbit coupling. The plasma frequency is Drude's, unscreened. All electrons are taken to have one mean free path λ, which isn't calculated. Correlations that make electrons heavier are left out."], "values": {"plasma_frequency_eV": 6.43, "rms_fermi_velocity_1e5_m_per_s": 9.78, "resistivity_times_mean_free_path_1e-16_ohm_m2": 12.1, "lowest_plasma_frequency_eV": 5.53, "highest_plasma_frequency_eV": 7.06, "resistivity_times_mean_free_path_along_best_axis_1e-16_ohm_m2": 10.3, "resistivity_times_mean_free_path_along_worst_axis_1e-16_ohm_m2": 16.0}, "structure": {"cell": {"a": 3.633, "b": 3.97, "c": 15.635}, "sites": [["Cu", "4i", 0, 0, 0.246], ["Cu", "4j", 0.5, 0, 0.1331], ["Au", "2a", 0, 0, 0], ["Au", "4j", 0.5, 0, 0.3684], ["Al", "2c", 0.5, 0.5, 0]], "relaxed_in": "r²SCAN", "starting_structure": "a calculated one from the Alexandria database"}, "ground_state": {"method": "r²SCAN", "program": "dft", "energy_above_hull_meV_per_atom": 14, "magnetic_order": "none"}, "notes_on_the_results": {"notes": ["The plasma frequency is 7.06 eV along a, 6.62 along b and 5.53 along c, with a root mean square of 6.43. On their own k-mesh, these sums have 0.23 states per eV and atom at the Fermi level.", "The resistivity times λ is 10.3 × 10⁻¹⁶ Ω m² along a, 11.2 along b and 16.0 along c, with a harmonic mean of 12.1."]}, "run_times": {"this_property": ["r²SCAN single point with band energies (8 atoms, 384 k-points, bands at 128 k-points): 22 s on 4 vCPUs (AMD EPYC).", "r²SCAN single point with band energies, 7 runs (8 atoms, 384 k-points): from 12 s (bands at 320 k-points) to 28 s (bands at 850 k-points) on 16 vCPUs (AMD EPYC), summing to 1.9 min.", "BoltzTraP2, band interpolation and Boltzmann transport, 4 runs (8 atoms, 5 bands): from 11 s (278 irreducible k-points) to 33 s (1,972 irreducible k-points) on 4 vCPUs (AMD EPYC), summing to 74 s.", "Together these used 37 vCPU-minutes."]}}